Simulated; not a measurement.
{"formula": "CaN2", "space_group": "C2/c", "property": "band gap", "method": {"name": "HSE06, without phonons or spin–orbit coupling", "program": "dft", "known_error": "In our tests HSE06 left no gap in two magnets that are measured to have one of about 1 eV or more."}, "notes": ["The calculation keeps the crystal's symmetry, so it could miss a gap that needs orbitals or charges to order, or atoms to pair."], "caution": "The crystal's structure or ground state is in some doubt; see the notes after the results.", "values": {"band_gap_eV": 0.0, "sizes_of_the_largest_moments_within_atomic_spheres_μB": {"N": 0.28}}, "structure": {"cell": {"a": 6.222, "b": 3.945, "c": 6.546, "beta": 105.05}, "sites": [["Ca", "4e", 0, 0.192, 0.25], ["N", "8f", 0.2027, 0.3707, 0.9448]], "relaxed_in": "r²SCAN", "starting_structure": "a calculated one from the Open Quantum Materials Database"}, "ground_state": {"method": "r²SCAN", "program": "dft", "energy_above_hull_meV_per_atom": 0, "band_gap_eV": 0.0, "magnetic_order": "antiferromagnetic"}, "notes_on_the_results": {"notes": ["The remaining notes are on the crystal's structure and ground state.", "Only some starts reach its moments, and DFT often gives such a metal moments that the real one lacks, so this one's may not be real.", "In its magnetic order, a distortion shifts atoms by up to 0.02 Å, which is averaged out in the structure that is given."]}, "run_times": {"this_property": ["HSE06 single point with band energies (12 atoms, 96 k-points, bands at 10 k-points, spin-polarised): 36 s on 16 vCPUs (AMD EPYC)."]}}